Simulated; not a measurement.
{"formula": "CuB2O4", "space_group": "I-42d", "property": "the electronic and static permittivities, Born charges and optical vibrations at Γ", "method": {"name": "the dielectric response, starting from the crystal as relaxed in revPBE", "program": "our DFT code", "run_in": "revPBE", "as_run": ["Our DFT code calculated the response to a field and the vibrations at Γ by perturbation theory in revPBE, for the relaxed crystal, in its magnetic order and averaged over that order's domains."], "by_quantity": ["birefringence: revPBE, of the electrons alone, at long wavelengths; in size", "refractive index: revPBE, of the electrons alone, at long wavelengths"], "in_general": "Perturbation theory gives the electronic permittivity and, except in most magnets, the Born charges. Where it can't take the ground state's functional, another stands in. Harmonic vibrations give the ions' part. Against measurements, r²SCAN's electronic permittivity was typically 5% off (HSE06's 2%), at worst 31% high or 66% low, and the top frequency 3%. Across 120 crystals, r²SCAN's static permittivity was typically 4% off below 20, and 21% above. Our DFT code gives the electrons' response and force constants. A repeat uses VASP. Our own scripts take slopes where runs give only forces or Berry phases, impose symmetry and sum rules, find the modes, and apply Gonze and Lee's formulas.", "caveats": ["In our tests r²SCAN's ε∞ was 7% above measurement in GaAs, but 29% in Cu₂O, whose band edge has d states."]}, "notes": ["Our DFT code calculated the response to a field and the vibrations at Γ by perturbation theory in revPBE, for the relaxed crystal, in its magnetic order and averaged over that order's domains."], "caution": "Some of these results are doubtful; see the notes after them.", "values": {"electronic_permittivity": 4.99, "static_permittivity": 8.1, "refractive_index": 2.235, "birefringence": 0.178, "lowest_optical_vibration_at_Γ_in_cm⁻¹": 103, "highest_vibration_at_Γ_without_the_longitudinal_shift_in_cm⁻¹": 1128, "highest_vibration_at_Γ_with_the_longitudinal_shift_in_cm⁻¹": 1128}, "structure": {"cell": {"a": 11.668, "c": 5.733}, "sites": [["Cu", "4a", 0, 0, 0], ["Cu", "8d", 0.4183, 0.25, 0.125], ["B", "8d", 1.0004, 0.25, 0.125], ["B", "16e", 0.1476, 0.6854, 0.4471], ["O", "8d", 0.2524, 0.25, 0.125], ["O", "8d", 0.5847, 0.25, 0.125], ["O", "16e", 0.0691, 0.6603, 0.2465], ["O", "16e", 0.0741, 0.1869, 0.2952]], "relaxed_in": "revPBE", "starting_structure": "a measured one from the Crystallography Open Database"}, "notes_on_the_results": {"notes": ["Electronic permittivity ε∞, with the ions held: 5.26 in the plane of a and b and 4.47 along c, with a mean of 4.99. Well below the gap and above the vibrations, the mean gives a refractive index of 2.235, and the birefringence is 0.178, with the lower index for a field along c. In revPBE, whose gaps are usually too narrow, the least direct gap is only 0.83 eV, so the index and the figures that follow from it may be too large. In our tests r²SCAN's ε∞ was 7% above measurement in GaAs, but 29% in Cu₂O, whose band edge has d states.", "Born charges in e, as means over directions, with their range over an element's sites: Cu +1.87 to +1.88, B +2.47 to +2.54, O −1.78 to −1.65.", "Static permittivity, with the ions free and the cell held: 8.22 in the plane of a and b and 7.89 along c, with a mean of 8.11. Of the 3.12 that the ions add to the mean, 0.35 comes from the vibration at 928 cm⁻¹ (kinetic energy 80% B and 20% O), 0.34 from that at 278 cm⁻¹ (56% O and 36% Cu) and 0.29 from that at 252 cm⁻¹ (52% O and 42% Cu). The lowest vibration that adds 0.1 or more is at 198 cm⁻¹ (54% O, 34% Cu and 12% B), and adds 0.13. The polar vibrations' mean frequency, weighted by what each adds and taken over inverse squares, is 383 cm⁻¹. That leaves out those under 198 cm⁻¹, which together add only 0.04.", "Optical vibrations at Γ, without the longitudinal shift, run from 103 to 1128 cm⁻¹, and number 123. The lowest one's kinetic energy is 70% Cu and 25% O, and the highest one's 80% B and 20% O. With the field that a long polar wave brings, the polar vibrations reach 1106 cm⁻¹ at most, so the highest frequency is still the 1128 of one that isn't polar."], "on_the_method": {"caveats": ["In revPBE, whose gaps are usually too narrow, the least direct gap is only 0.83 eV, so the index and the figures that follow from it may be too large."]}}, "run_times": {"this_calculation": ["Our DFT code, revPBE DFPT Γ-point phonons, permittivity and Born charges with their ground state (42 atoms, 81 k-points, 160-point k-mesh for the field's response in a reduced basis, spin-polarised): 77 min on 32 vCPUs (Intel Xeon)."]}}